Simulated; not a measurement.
{"formula": "BaReH9", "space_group": "Cmcm", "property": "spin–orbit splittings at the band edges", "method": {"name": "r²SCAN with spin–orbit coupling", "program": "dft", "known_error": "In our tests on 11 semiconductors with no atom heavier than tellurium, r²SCAN's split-off energies were typically 5% under the measured ones (in Carrier and Wei, arXiv:cond-mat/0403409), while its gaps are usually too narrow, and its spin splittings have had only one test against measurement (Sakano et al., arXiv:1205.3005)."}, "notes": ["The bands, and so the gap, were made self-consistent with spin–orbit coupling, with no atom moved.", "The crystal has an inversion, which with time reversal keeps every level twofold, so no band's spins are split.", "The remaining notes are on the crystal's structure and ground state.", "The gap in r²SCAN is typically 20 to 30% too narrow, by our tests.", "With spin–orbit coupling a gap in r²SCAN is usually too narrow, so it needn't be nearer the real one than the gap without."], "values": {"r²SCAN_gap_without_the_coupling_eV": 4.41, "r²SCAN_gap_with_the_coupling_eV": 4.18, "valence_top_at": "Γ", "conduction_bottom_at": "Γ", "valence_spin_splitting_meV": 0, "valence_spin_splitting_coefficient_α_eV_Å": 0, "conduction_spin_splitting_meV": 0, "conduction_spin_splitting_coefficient_α_eV_Å": 0}, "structure": {"cell": {"a": 5.287, "b": 9.145, "c": 9.363}, "sites": [["Ba", "4a", 0, 0, 0], ["Re", "4c", 0, 0.3334, 0.25], ["H", "4c", 0, 0.1527, 0.25], ["H", "8f", 0, 0.4234, 0.0946], ["H", "8g", 0.225, 0.4652, 0.25], ["H", "16h", 0.2281, 0.2656, 0.1411]], "relaxed_in": "r²SCAN", "starting_structure": "a calculated one from the Open Quantum Materials Database"}, "ground_state": {"method": "r²SCAN", "program": "dft", "energy_above_hull_meV_per_atom": 0, "magnetic_order": "none"}, "notes_on_the_results": {"notes": ["Without the coupling, the valence edge at Γ has three levels within 177 meV. With it, the second pair of levels there lies 108 meV lower than the first, and the third 805 meV lower. The closest fit to one threefold level has a split-off energy of 740 meV. That doesn't count as a value, since without the coupling another level lies 602 meV lower, and the coupling here may be strong enough to mingle the two.", "Without the coupling, the conduction edge isn't a threefold level that lies clear of the other bands, so it gets no split-off energy."]}, "run_times": {"this_property": ["r²SCAN+SOC single point with band energies (22 atoms, 48 k-points, with a search for the band edges over many further k-points): 12 s on 16 vCPUs (AMD EPYC)."]}}